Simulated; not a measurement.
{"formula": "Zr3O3N2", "space_group": "Cmcm", "property": "point defect", "of": {"defect": "N vacancy"}, "method": {"name": "HSE06 supercell at one k-point, with the atoms held where r²SCAN left them after a search in PBEsol, and corrected for its size", "program": "VASP 6.6.1, with our DFT code for the band gap and the permittivities, and pydefect 0.10.1 for the correction", "known_error": "Seven anion vacancies' levels were 0.5 eV from measured ones on average."}, "notes": ["Charges from +3 to +1 were calculated, in a supercell of 80 atoms whose images lie 10.6 Å apart. There, at one mean-value k-point, away from Γ, VASP relaxed five defect structures with PBEsol, and then, with r²SCAN, the best at each charge that the defect held. A relaxation stops, often at its first step in the second functional, once it is predicted to gain under 4 meV more in the first or 8 meV in the second, and that gain is counted. One that runs out of steps may have up to 50 meV left. The size correction (after Kumagai and Oba) uses a static permittivity of 13 to 25 by axis.", "The remaining notes are on the crystal's structure and ground state.", "The gap in r²SCAN is typically 20 to 30% too narrow, by our tests."], "caution": "Some of these results are doubtful; see the notes after them.", "structure": {"cell": {"a": 4.048, "b": 10.643, "c": 10.646}, "sites": [["Zr", "4c", 0, 0.1909, 0.25], ["Zr", "8f", 0, 0.1434, 0.5577], ["O", "4c", 0, 0.753, 0.25], ["O", "8f", 0, 0.0436, 0.1156], ["N", "8f", 0, 0.2987, 0.0789]], "relaxed_in": "r²SCAN", "starting_structure": "a calculated one from the Materials Project"}, "values": {"host_band_gap_eV": 4.08, "stable_charges": null, "transition_levels": [{"charges": "+3/+2", "above_valence_band_eV": 1.69, "below_conduction_band_eV": 2.39}, {"charges": "+2/+1", "above_valence_band_eV": null, "below_conduction_band_eV": null}, {"charges": "+1/0", "above_valence_band_eV": null, "below_conduction_band_eV": null}]}, "ground_state": {"method": "r²SCAN", "program": "our DFT code", "energy_above_hull_meV_per_atom": 7, "magnetic_order": "none"}, "notes_on_the_results": {"notes": ["VASP then ran HSE06 on three of the defect's structures and on the perfect cell, with the atoms held. Those are the states that were stable in r²SCAN or might become so, and the hybrid hasn't tested any other charge. The valence-band top is the perfect cell's highest level, moved by r²SCAN's step from its k-point to the true top, and the gap of 4.1 eV is HSE06's by our DFT code.", "The study in r²SCAN has these doubts. A separate search, for the crystal's doping limits, found this defect lower, with a formation energy at the valence-band top of 7.23 eV at a charge of −1, 11.23 eV at −2 and 15.51 eV at −3. So which charges are stable isn't settled, nor is any level or energy that this undercuts. With the Fermi level at the valence-band top, O on N's site and a distant vacancy of O together cost 1.1 eV less, so there this vacancy may turn into such a pair. The hybrid ran only on its structures, so a level beside a charge of +1, 0, −1, −2 and −3 isn't settled here either.", "As the Fermi level rises through the gap, the defect's charge seems to go from +3 to +2, then +1, then 0. (+3/+2) lies 1.69 eV above the valence-band top and 2.39 eV below the conduction-band bottom. (+2/+1) isn't settled, and came out 2.19 eV above the valence-band top and 1.89 eV below the conduction-band bottom. (+1/0) isn't settled: at a charge of 0, its electron might trap itself in so polar a crystal, and no distortion that would trap it was calculated. It isn't known whether the defect can turn negative.", "Counting from the valence-band top, the study from r²SCAN's energies, in the same gap, has (+3/+2) at 1.65 eV; (+2/+1) at 2.19 eV; (+1/0) not settled.", "At a charge of +3, its 4 nearest Zr (at first 2.13 to 2.20 Å away) move about 0.25 Å outwards. At a charge of +2, with one unpaired electron and 63% of the atoms' spin on four Zr, its 4 nearest Zr (at first 2.13 to 2.20 Å away) move about 0.15 Å outwards. At a charge of +1, its 4 nearest Zr (at first 2.13 to 2.20 Å away) move about 0.05 Å outwards.", "HSE06 often makes so wide a gap too narrow, by a few tenths of an eV or, in the widest, by over 2 eV, so levels may lie further from one edge or both than is given, and one just inside the true gap may be missed.", "Another form of this crystal is 4 meV per atom lower, so this one may be unstable to a distortion that this supercell can't hold."]}, "run_times": {"this_property": ["Our DFT code, r²SCAN single point (16 atoms, 48 k-points): 5 s on 4 vCPUs (AMD EPYC 9R45).", "Our DFT code, HSE06 single point with band energies (16 atoms, 24 k-points, bands at 2 k-points): 43 s on 16 vCPUs (Intel Xeon).", "Our DFT code, r²SCAN single point with band energies (16 atoms, 96 k-points, bands at 4 k-points): 10 s on 4 vCPUs (AMD EPYC 9R45).", "Our DFT code, r²SCAN DFPT Γ-point phonons, permittivity and Born charges with their ground state (16 atoms, 48 k-points, further k-points of its own for the field's response): 45 s on 16 vCPUs (AMD EPYC).", "pydefect, finite-size charge corrections, 11 runs: 2 to 4 s each on 4 vCPUs (Intel Xeon), summing to 25 s.", "Its runs, timed or not, include those on the perfect crystal, and the semilocal search for the defect's structures."]}}